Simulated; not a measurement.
{"formula": "Al2GeO", "space_group": "I-42d", "property": "band gap", "method": {"name": "HSE06, without phonons or spin–orbit coupling", "program": "dft", "known_error": "In our tests HSE06 closed several narrow gaps, of up to 0.3 eV, and an optical one of 0.75 eV. A zero can also be false where the real crystal has a lower symmetry."}, "notes": ["The calculation keeps the crystal's symmetry, so it could miss a gap that needs orbitals or charges to order, or atoms to pair."], "caution": "The crystal's structure or ground state is in some doubt; see the notes after the results.", "structure": {"cell": {"a": 4.888, "c": 10.532}, "sites": [["Al", "8d", 0.3388, 0.25, 0.125], ["Ge", "4a", 0, 0, 0], ["O", "4b", 0, 0, 0.5]], "relaxed_in": "r²SCAN", "starting_structure": "a guess, made by putting other elements into a known structure and scaling its cell"}, "values": {"band_gap_eV": 0.0}, "ground_state": {"method": "r²SCAN", "program": "dft", "energy_above_hull_meV_per_atom": 376, "band_gap_eV": 0.0, "magnetic_order": "none"}, "notes_on_the_results": {"notes": ["The valence and conduction bands overlap, by at least 0.26 eV.", "The remaining notes are on the crystal's structure and ground state.", "The crystal's relaxation moved far from the starting structure.", "The ground state's bands, in r²SCAN, touch or overlap only slightly, and that functional can close a real gap."]}, "run_times": {"this_property": ["HSE06 single point with band energies (8 atoms, 147 k-points, bands at 2 k-points): 7.2 min on 16 vCPUs (AMD EPYC)."]}}